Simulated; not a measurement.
{"formula": "Ag3BiTe4", "space_group": "Pmn2_1", "property": "electric field gradients and quadrupole couplings", "method": {"name": "r²SCAN+rVV10", "program": "dft", "known_error": "In our tests on 74 crystals, 83 quadrupole couplings of various elements lay typically 10% from the measured ones, and within 25% four times in five, though small ones can be far off."}, "notes": ["The gradients are for atoms at rest. Vzz is the tensor's principal value of largest size. A coupling is the size of eQVzz/h, for the isotope's tabulated quadrupole moment Q (Stone, IAEA, INDC(NDS)-0833, 2021, and for Bi arXiv:2503.19488). A site's number counts its element's sites in the structure's order. The gradients are calculated with harder PAW data than usual, which can change the gradients at elements other than Bi by about a tenth.", "Spin–orbit coupling is left out, which can move the gradients at and beside Bi and Te. In our tests it moved some heavy elements' by next to nothing, and Bi's in Bi₂Se₃ by over half."], "caution": "Some of these results are doubtful; see the notes after them.", "structure": {"cell": {"a": 9.006, "b": 7.851, "c": 7.524}, "sites": [["Ag", "2a", 0, 0.1609, 0], ["Ag", "4b", 0.2467, 0.3288, 0.4908], ["Bi", "2a", 0, 0.8327, 0.4956], ["Te", "2a", 0, 0.1795, 0.6351], ["Te", "2a", 0, 0.8283, 0.1046], ["Te", "4b", 0.2365, 0.3457, 0.1273]], "relaxed_in": "r²SCAN+rVV10", "starting_structure": "a calculated one from the Alexandria database"}, "values": {"sites": {"Ag1": {"Vzz_1e21_V_per_m2": -0.7, "asymmetry": 0.75}, "Ag2": {"Vzz_1e21_V_per_m2": -1.74, "asymmetry": 0.73}, "Bi": {"Vzz_1e21_V_per_m2": -1.5, "asymmetry": 0.9, "Vzz_axis": "towards a neighbouring Te", "isotope": "209Bi", "quadrupole_coupling_size_MHz": 15.4, "highest_NQR_line_MHz": 2.38}, "Te1": {"Vzz_1e21_V_per_m2": 45.0, "asymmetry": 0.03}, "Te2": {"Vzz_1e21_V_per_m2": 45.3, "asymmetry": 0.05}, "Te3": {"Vzz_1e21_V_per_m2": 44.9, "asymmetry": 0.1}}}, "ground_state": {"method": "r²SCAN+rVV10", "program": "dft", "energy_above_hull_meV_per_atom": 148, "magnetic_order": "none"}, "notes_on_the_results": {"notes": ["At Bi, a coarser mesh of k-points changes the gradient by 20%.", "By Löwdin's projections, Bi's p orbital along the axis of Vzz holds 0.90 electrons, and the two across it 0.89 each on average. These counts move charge from anions to cations, so they compare only between sites with like neighbours, and to about 0.03 electron. In our tests an imbalance of under 0.2 electron followed the gradient poorly.", "At Ag1, Ag2, Te1, Te2 and Te3, a coarser mesh of k-points may change the gradient by up to a quarter, or by 0.04 × 10²¹ V/m² where it is small.", "Where the asymmetry is near 1, Vzz's sign and axis say little.", "The remaining notes are on the crystal's structure and ground state.", "Another structure of this formula, one from Alexandria in space group C2/m, lies 104 meV per atom below the crystal."]}, "run_times": {"this_property": ["r²SCAN+rVV10 single point with electric field gradients, 2 runs (16 atoms, 800 eV cutoff): 77 s (200 k-points) and 2.5 min (360 k-points) on 16 vCPUs (AMD EPYC).", "r²SCAN+rVV10 single point (16 atoms, 200 k-points): 65 s on 16 vCPUs (AMD EPYC).", "Together these used 78 vCPU-minutes."]}}